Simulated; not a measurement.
{"formula": "C14H8Cu2N6O", "space_group": "C2/c", "property": "point defect", "of": {"defect": "Cu vacancy"}, "method": {"name": "r²SCAN+rVV10 supercell at one k-point, searched from several starting structures in PBEsol, corrected for its size, and set against HSE06's band edges", "program": "VASP 6.6.1, with our DFT code for the band edges and the permittivity, and pydefect 0.10.1 for the correction"}, "notes": ["Charges from +3 to −1 were calculated, in a supercell of 124 atoms whose images lie 9.6 Å apart. There, at one mean-value k-point, away from Γ, VASP relaxed eleven defect structures with PBEsol, and then, with r²SCAN+rVV10, the best at each charge that the defect held. A relaxation stops, often at its first step in the second functional, once it is predicted to gain under 4 meV more in the first or 8 meV in the second, and that gain is counted. One that runs out of steps may have up to 50 meV left. The size correction (after Kumagai and Oba) uses a static permittivity of 3.7 to 4.9 by axis.", "Only the nearest neighbours are listed, so longer bonds may be left out.", "The remaining notes are on the crystal's structure and ground state.", "r²SCAN+rVV10 puts Cu's and Ag's filled d levels too high, so such a compound's gap is typically 0.6 to 1.1 eV too narrow, and can close."], "caution": "Some of these results are doubtful; see the notes after them.", "values": {"host_band_gap_eV": 1.84, "stable_charges": [0, -1], "further_charges_may_be_stable": true, "transition_levels": [{"charges": "0/-1", "above_valence_band_eV": null, "below_conduction_band_eV": null}], "formation_energy_with_fermi_level_at_valence_band_top_eV": {"0": null, "-1": 3.41}, "formation_energy_with_fermi_level_in_mid_gap_eV": 2.48, "growth_for_these_energies": {"chemical_potentials_from_elements_at_0_K_eV": {"Cu": 0.0}, "in_equilibrium_with": ["the phases into which the crystal would decompose, in its place", "elemental C", "elemental Cu", "solid C₃H₆N₆"]}}, "structure": {"cell": {"a": 9.617, "b": 15.542, "c": 9.269, "beta": 108.59}, "sites": [["Cu", "8f", 0.2116, 0.0508, 0.1653], ["C", "8f", 0.0065, 0.2029, 0.4224], ["C", "8f", 0.0482, 0.289, 0.4387], ["C", "8f", 0.0583, 0.3527, 0.1047], ["C", "8f", 0.1155, 0.2908, 0.7831], ["C", "8f", 0.2055, 0.004, 0.4858], ["C", "8f", 0.2043, 0.3282, 0.1619], ["C", "8f", 0.2361, 0.2408, 0.1701], ["O", "4e", 0, 0.7636, 0.25], ["N", "8f", 0.0754, 0.3713, 0.7713], ["N", "8f", 0.1337, 0.1781, 0.1306], ["N", "8f", 0.2067, 0.026, 0.3654], ["H", "8f", 0.0287, 0.4203, 0.0939], ["H", "8f", 0.0862, 0.1511, 0.4526], ["H", "8f", 0.163, 0.3066, 0.4843], ["H", "8f", 0.209, 0.1244, 0.8036]], "relaxed_in": "r²SCAN+rVV10", "starting_structure": "a measured one from the Crystallography Open Database"}, "ground_state": {"method": "r²SCAN+rVV10", "program": "our DFT code", "energy_above_hull_meV_per_atom": 292, "magnetic_order": "none"}, "notes_on_the_results": {"notes": ["Aligned by the mean electrostatic potential, HSE06's valence-band top lies 0.73 eV below r²SCAN+rVV10's, and its conduction-band bottom 0.31 eV above r²SCAN+rVV10's, whose gap is 0.81 eV with the supercell's settings. Unless it is said below, a deep level stays put while those edges move, so its depth changes by that edge's shift.", "The level (0/−1) isn't settled: at a charge of 0, no state was found that holds its hole, but with a calculated band mass of 2.7 free-electron masses that would be bound too tightly for a hydrogen-like model. It isn't known whether the defect can turn positive.", "At a charge of −1, one N atom nearby moves 1.1 Å away from the site, and then has 1 C at 1.17 Å.", "By these energies the crystal can't form from H₂, N₂ and O₂ at 1000 K and 1 bar (−0.71 eV for H, −1.03 eV for N and −1.10 eV for O), so, of the growths that its competing phases allow, the one that needs the least of those gases is taken, whether or not it is the best. These energies put the crystal 292 meV per atom above its competing phases of other formulas, so it is taken as level with them, which narrows the chemical potentials' range or fixes them.", "These further numbers aren't settled. With a calculated band mass of 2.7 free-electron masses, a hydrogen-like model would bind the hole at a charge of 0 by roughly 2 eV, though it doesn't hold for so tight an orbit.", "These numbers aren't settled, and are only for information. With the Fermi level at the valence-band top, the formation energy came out at 3.16 eV or less at a charge of 0. A bound isn't a run's energy, but that of the next charge with a weakly bound carrier added.", "No growth is in equilibrium with so unstable a crystal. Its own atoms' chemical potentials are on average 0.29 eV higher than those that are used, and one element's may be many times that, which would shift the formation energies, but not the levels.", "The remaining notes are on the crystal's structure and ground state.", "Its volume ends 5% smaller than in the measured structure from which it began. The calculation leaves out thermal and zero-point expansion."], "on_the_method": {"known_error": "This sort of defect wasn't checked systematically, but donors' levels deeper than 0.1 eV were 0.4 eV from measured ones on average, and anion vacancies' 0.6 eV; formation energies were 0.5 eV off for Schottky and Frenkel pairs, nearly all in halides, and a like calculation of neutral oxygen vacancies was 0.8 eV off."}}, "run_times": {"this_property": ["Our DFT code, r²SCAN single point, 2 runs (62 atoms): 11 s (18 k-points) and 20 s (4×4×4 k-mesh) on 16 vCPUs (AMD EPYC).", "Our DFT code, r²SCAN single point with band energies, 4 runs (62 atoms): from 13 s (30 k-points, bands at 4 k-points) to 33 s (32 k-points, bands at 78 k-points) on 16 vCPUs (AMD EPYC), summing to 87 s.", "Our DFT code, HSE06 single point with band energies (62 atoms, 3×3×3 k-mesh, bands at 4 k-points): 6.1 min on 32 vCPUs (Intel Xeon).", "Our DFT code, r²SCAN DFPT Γ-point phonons, permittivity and Born charges with their ground state (62 atoms, 32 k-points, further k-points of its own for the field's response): 7.9 min on 16 vCPUs (Intel Xeon).", "pydefect, finite-size charge corrections, 12 runs: 3 to 4 s each on 4 vCPUs (AMD EPYC), summing to 38 s.", "Its runs, timed or not, include those on the perfect crystal, and any on an element, but not those behind its hull of competing phases."]}}